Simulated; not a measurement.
{"formula": "K3V3O8", "space_group": "P-3m1", "property": "infrared spectrum", "method": {"name": "r²SCAN+U (U = 1 eV on V), from the harmonic vibrations at Γ and the Born charges, with those charges from Berry phases, and with the electronic permittivity in HSE06", "program": "dft", "known_error": "In our tests of r²SCAN on 200 measured infrared and Raman lines of 41 crystals, half of the frequencies were within 1.6% and nine in ten within 7%, soft ones worst, but no intensity was compared with a measurement; none of those tests was on a magnet."}, "notes": ["In our tests HSE06's electronic permittivity was 5% below the measured one in MnO, and 7 to 25% below PBEsol+U's in four oxides.", "By symmetry, the optical modes are 5A1g + 6Eg, seen in Raman spectra alone; 6A2u + 7Eu, seen in infrared spectra alone; and A1u + A2g, seen in neither.", "Only a few kinds of bond are examined in naming a mode's motion, so it may also stretch others.", "The magnetic order has less symmetry than the atoms, and the modes are averaged over its domains, so any splitting that it causes is left out.", "The lines are at their harmonic, transverse frequencies. Stability away from Γ wasn't calculated. Intensities are areas, averaged over directions and for a mole of the formula as it's written. A relative one has the largest as 100, and is null where symmetry forbids the line. Brackets give the direction of the field that is absorbed. Only the main shares of the kinetic energy are given.", "The remaining notes are on the crystal's structure and ground state.", "The measured crystal that matches it was made under high pressure, and may be only metastable at normal pressure.", "In our tests on oxides, the gap in r²SCAN with a U missed measured ones by 0.5 eV on average, and was about as often too wide as too narrow.", "r²SCAN+U can choose the wrong magnetic order, or give one to a crystal that really has none."], "structure": {"cell": {"a": 5.641, "c": 7.375}, "sites": [["K", "1a", 0, 0, 0], ["K", "2d", "1/3", "2/3", 0.3152], ["V", "1b", 0, 0, 0.5], ["V", "2d", "1/3", "2/3", 0.743], ["O", "2d", "1/3", "2/3", 0.9662], ["O", "6i", 0.1667, 0.8333, 0.6608]], "relaxed_in": "r²SCAN+U (U = 1 eV on V)", "starting_structure": "a measured one from the Crystallography Open Database"}, "values": {"infrared_active_lines": 13, "strongest_line_cm-1": 750, "its_intensity_km_per_mol": 6888, "total_intensity_km_per_mol": 12878, "highest_polar_longitudinal_frequency_cm-1": 1011, "lines": [{"frequency_cm-1": 61, "symmetry": "Eg", "relative_intensity": null, "raman_active": true, "kinetic_energy": "O 68%, K 18%"}, {"frequency_cm-1": 62, "symmetry": "Eu (⊥ c)", "relative_intensity": 1, "raman_active": false, "kinetic_energy": "K 79%, O 17%"}, {"frequency_cm-1": 121, "symmetry": "A2u (∥ c)", "relative_intensity": 1, "raman_active": false, "kinetic_energy": "K 91%"}, {"frequency_cm-1": 127, "symmetry": "A1g", "relative_intensity": null, "raman_active": true, "kinetic_energy": "K 76%, V 16%"}, {"frequency_cm-1": 129, "symmetry": "Eu (⊥ c)", "relative_intensity": 0, "raman_active": false, "kinetic_energy": "O 79%, K 20%"}, {"frequency_cm-1": 143, "symmetry": "Eg", "relative_intensity": null, "raman_active": true, "kinetic_energy": "O 62%, K 29%"}, {"frequency_cm-1": 150, "symmetry": "A2g", "relative_intensity": null, "raman_active": false, "kinetic_energy": "O 100%"}, {"frequency_cm-1": 171, "symmetry": "A2u (∥ c)", "relative_intensity": 1, "raman_active": false, "kinetic_energy": "K 75%"}, {"frequency_cm-1": 178, "symmetry": "Eu (⊥ c)", "relative_intensity": 4, "raman_active": false, "kinetic_energy": "K 70%, O 20%"}, {"frequency_cm-1": 185, "symmetry": "Eg", "relative_intensity": null, "raman_active": true, "kinetic_energy": "K 52%, O 33%"}, {"frequency_cm-1": 232, "symmetry": "A1u", "relative_intensity": null, "raman_active": false, "kinetic_energy": "O 100%"}, {"frequency_cm-1": 235, "symmetry": "A1g", "relative_intensity": null, "raman_active": true, "kinetic_energy": "V 40%, O 38%, K 22%"}, {"frequency_cm-1": 274, "symmetry": "Eu (⊥ c)", "relative_intensity": 17, "raman_active": false, "kinetic_energy": "V 59%, O 40%"}, {"frequency_cm-1": 306, "symmetry": "A2u (∥ c)", "relative_intensity": 4, "raman_active": false, "kinetic_energy": "V 83%"}, {"frequency_cm-1": 345, "symmetry": "Eg", "relative_intensity": null, "raman_active": true, "kinetic_energy": "O 92%"}, {"frequency_cm-1": 350, "symmetry": "Eu (⊥ c)", "relative_intensity": 17, "raman_active": false, "kinetic_energy": "O 78%, V 22%"}, {"frequency_cm-1": 387, "symmetry": "Eg", "relative_intensity": null, "raman_active": true, "kinetic_energy": "O 85%"}, {"frequency_cm-1": 393, "symmetry": "A2u (∥ c)", "relative_intensity": 4, "raman_active": false, "kinetic_energy": "O 70%, V 29%"}, {"frequency_cm-1": 394, "symmetry": "A1g", "relative_intensity": null, "raman_active": true, "kinetic_energy": "O 86%"}, {"frequency_cm-1": 397, "symmetry": "Eu (⊥ c)", "relative_intensity": 0, "raman_active": false, "kinetic_energy": "O 68%, V 32%"}, {"frequency_cm-1": 687, "symmetry": "Eg", "relative_intensity": null, "raman_active": true, "kinetic_energy": "O 60%, V 39%", "motion": "stretches V–O"}, {"frequency_cm-1": 750, "symmetry": "Eu (⊥ c)", "relative_intensity": 100, "raman_active": false, "kinetic_energy": "O 66%, V 34%", "motion": "stretches V–O"}, {"frequency_cm-1": 825, "symmetry": "A2u (∥ c)", "relative_intensity": 20, "raman_active": false, "kinetic_energy": "O 87%", "motion": "stretches V–O"}, {"frequency_cm-1": 876, "symmetry": "A1g", "relative_intensity": null, "raman_active": true, "kinetic_energy": "O 98%", "motion": "stretches V–O"}, {"frequency_cm-1": 937, "symmetry": "A2u (∥ c)", "relative_intensity": 18, "raman_active": false, "kinetic_energy": "O 80%, V 20%", "motion": "stretches V–O"}, {"frequency_cm-1": 967, "symmetry": "A1g", "relative_intensity": null, "raman_active": true, "kinetic_energy": "O 71%, V 29%", "motion": "stretches V–O"}]}, "ground_state": {"method": "r²SCAN+U", "program": "dft", "energy_above_hull_meV_per_atom": 0, "magnetic_order": "antiferromagnetic"}, "notes_on_the_results": {"notes": ["The Born charges, as means over directions and each element's atoms, are 1.21 for K, 4.17 for V and −2.01 for O. A line's dipole needn't follow from the mean Born charges, since their principal values run from −4.42 to −0.72 for O."]}, "run_times": {"this_property": ["r²SCAN+U finite-difference Γ-point phonons with their ground state (28 atoms, 72 k-points, spin-polarised): 18 min on 16 vCPUs (AMD EPYC).", "r²SCAN+U single point with Berry-phase polarisation, 27 runs (28 atoms, 7×7×7 k-mesh, spin-polarised): 78 s to 6.5 min each on 16 vCPUs, summing to 1.7 h.", "HSE06 single point (28 atoms, 24 k-points, spin-polarised): 15 min on 16 vCPUs (AMD EPYC).", "HSE06 DFPT permittivity and Born charges with their ground state (28 atoms, 24 k-points, further k-points of its own for the field's response, spin-polarised): 12 min on 32 vCPUs (AMD EPYC).", "Together these used 42 vCPU-hours."]}}